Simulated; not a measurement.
{"film": "amorphous In–Ga oxide (In:Ga = 1:5)", "defect": "one added H", "method": "Plane-wave PAW DFT in VASP 6.6.1, with the potentials In_d, Ga_d_GW, Zn, O and H, at 450 eV, in a periodic amorphous cell of about 72 metal atoms, made self-consistent at the one k-point (¼, ¼, ¼). Each run begins with a rough one in PBEsol, which in a charged cell gives a BRMIX warning, as it starts from neutral atoms. Every run is a single point at a structure that r²SCAN relaxed in our DFT code, in a cell that a learned potential had quenched. A defect's structure is a minimum from a search about one site. It needn't be the lowest there, nor its charge the stable one. The cell has one defect for about 100 O, and a uniform background cancels any charge. Its O are matched to the perfect film's by the least movement, which also names any vacant site, and a distance from the defect is from the nearest of that site and its H. r²SCAN and LAK are meta-GGAs, and HSE06 is a screened hybrid. A quadrupole coupling, as NMR sees it, is C_Q = eQV_zz/h, where V_zz is the largest principal value in size of the electric field gradient at the nucleus, with the atoms at rest and no spin. η is that tensor's asymmetry, from 0 to 1, and near 1 the sign of C_Q means little. Q is 2.85783 for ²H, −25.58 for ¹⁷O, 772 for ¹¹⁵In, 107 for ⁷¹Ga and 122 for ⁶⁷Zn, in mb (Pyykkö, Mol. Phys. 116, 1328, 2018), the last good to 8%. The cores are frozen, so their polarisation is left out. The atoms described are any H, any hydroxyl's O, the nearest metal to any H on metal and, where electrons are trapped, the nearby metal or pair of metals whose spheres gain most s electrons in r²SCAN. Beside an H, those must also match the metals that hold the electrons in our DFT code. If that leaves no O or no metal, the most changed one is added, which is that within 4 Å whose 1s level the defect moves most, up or down. In, Ga and Zn count as bonded to O within 2.65, 2.35 and 2.5 Å, and to H within 2.45, 2.2 and 2.25, and H to O within 1.3.", "film's_making": "The film is modelled by 8 cubic, periodic and stoichiometric cells of 180 atoms, with no surface and no hydrogen of their own. A learned potential cooled each from a melt, at 10 K/ps from 1,900 to 700 K, at no pressure. r²SCAN relaxed the cells to zero pressure, though a cube keeps a shear stress of about 1 GPa, and aged them: it put a vacancy (neutral, and +2) or a proton at each O, or a hydride beside each metal atom, relaxed, undid that and relaxed again, and kept any form that was over 0.04 eV lower with no O–O or metal–metal bond. A wider search can still find lower ones. A sputtered or ALD film isn't made so, and its structure may differ.", "known_errors": "Against PySCF's r²SCAN with all electrons in 11 small molecules, the gradients at In, Ga and Zn were on average 10 to 12% too small with the usual potentials, and 2 to 4% with semicore ones, which free the next s and p shells. With either they were about 4% too small at O, and 3% too large at H. In four cells of amorphous InGaZnO₄, semicore potentials raised In's by 10%, Ga's by 9% and Zn's by 4%. No value here is corrected for that. In five defects' cells with the usual potentials, a cutoff of 600 eV or four k-points moved an element's in r²SCAN by under 1% on average. No larger cell was tried, and no second code has repeated a film.", "lab_check": "Against seven measured couplings of Zn, Ga and O in crystalline oxides and hydroxides, r²SCAN's median miss was 20%, which misses our bar of 15%, LAK's 20% and HSE06's 18%. r²SCAN's were 20 to 26% too small at three Ga, 43% at the one Zn, and up to 17% too large at three O. With semicore potentials, which we tried afterwards, its median miss was 18%. We found none at In or H, or in a film.", "series": "Quadrupole couplings: added H atoms in amorphous In–Ga oxide (In:Ga = 1:5)", "cell": {"name": "cell 6, site 127", "atoms_with_no_defect": "In12 Ga60 O108", "side_Å": 13.13, "film's_density_g/cm³": 5.5}, "charge": "−1", "hydrogen_is": "a hydroxyl", "atoms_within_4_Å_of_the_defect_or_described_below,_by_their_numbers_in_this_cell,_xyz_in_Å": "H 180: 0.00 0.00 0.00; O 166: 0.16 0.61 -0.73; O 81: -1.87 -0.73 1.04; O 100: 1.00 -1.64 1.34; Ga 63: 1.95 1.14 -1.32; O 127: 2.50 0.71 0.49; Ga 53: -0.52 -0.02 -2.70; O 72: -0.72 -1.74 -2.01; Ga 13: 2.52 -1.24 0.40; Ga 26: -2.36 1.12 1.22; Ga 56: -1.84 2.24 -0.85; O 139: -2.11 0.84 -2.10; In 11: -2.35 -1.95 -0.63; Ga 42: 0.81 -0.69 2.94; O 159: 0.60 1.12 2.93; O 136: 1.03 0.95 -3.01; O 114: 2.53 -1.74 -1.34; In 7: 1.88 2.40 1.65; O 144: 1.84 3.00 -1.36; Ga 23: -2.19 -1.92 2.44; O 151: -0.57 -1.76 3.43; O 162: -0.77 3.54 -1.63; O 129: -2.23 1.17 3.09", "about_this_form": ["Its H is bonded as at charge +1, and metals nearby trap the two further electrons. Except in Ga-rich films with no In, such forms nearly always lie over their site's form at +1 in HSE06, even with the Fermi level at the conduction edge.", "The film doesn't go back once this defect is undone, so its changes include a lasting rearrangement."], "nuclei": [{"nucleus": "²H of atom 180", "is": "a hydroxyl's H", "neighbours_(and_how_many_O_each_metal_has)": "nearest O at 0.965 and 2.26 Å; its O has Ga at 1.95 Å (5 O), Ga at 2.18 Å (5 O)", "C_Q_MHz": {"r²SCAN": 0.296, "LAK": 0.296, "HSE06": 0.298}, "η": {"r²SCAN": 0.04, "LAK": 0.04, "HSE06": 0.03}}, {"nucleus": "¹⁷O of atom 166", "is": "a hydroxyl's O", "neighbours_(and_how_many_O_each_metal_has)": "Ga at 1.95 Å (5 O), Ga at 2.18 Å (5 O); H at 0.965 Å", "from_the_defect_Å": 0.97, "in_the_perfect_film": "Ga at 1.83 Å (4 O), Ga at 1.84 Å (4 O), In at 2.19 Å (6 O)", "moved_from_there_Å": 1.97, "in_the_perfect_film_in_r²SCAN": {"C_Q_MHz": 5.87, "η": 0.26}, "C_Q_MHz": {"r²SCAN": -7.0, "LAK": -7.23, "HSE06": -7.05}, "η": {"r²SCAN": 0.35, "LAK": 0.3, "HSE06": 0.37}}, {"nucleus": "⁷¹Ga of atom 26", "is": "a metal with a share of the trapped electrons", "neighbours": "O at 1.87, 1.88 and 1.92 Å; nearest metal Ga at 2.41 Å", "from_the_defect_Å": 2.88, "in_the_perfect_film": "O at 1.83, 1.83, 1.84 and 1.85 Å; nearest metal Ga at 3.05 Å", "moved_from_there_Å": 0.45, "s_electrons_gained_in_r²SCAN": 0.1, "in_the_perfect_film_in_r²SCAN": {"C_Q_MHz": 5.3, "η": 0.76}, "C_Q_MHz": {"r²SCAN": -21.5, "LAK": -22.8, "HSE06": -22.7}, "η": {"r²SCAN": 0.58, "LAK": 0.54, "HSE06": 0.56}}, {"nucleus": "⁷¹Ga of atom 56", "is": "a metal with a share of the trapped electrons", "neighbours": "O at 1.86, 1.90 and 1.99 Å; nearest metal Ga at 2.41 Å", "from_the_defect_Å": 3.02, "in_the_perfect_film": "O at 1.84, 1.84, 1.85 and 1.88 Å; nearest metal Ga at 2.96 Å", "moved_from_there_Å": 0.28, "s_electrons_gained_in_r²SCAN": 0.1, "in_the_perfect_film_in_r²SCAN": {"C_Q_MHz": 19.3, "η": 0.44}, "C_Q_MHz": {"r²SCAN": -25.8, "LAK": -27.2, "HSE06": -27.0}, "η": {"r²SCAN": 0.81, "LAK": 0.78, "HSE06": 0.79}}], "other_atoms_within_4_Å": {"columns": "the atom (and its neighbours), its distance from the defect in Å, C_Q in MHz in the perfect film in r²SCAN, the same here in r²SCAN, LAK and HSE06, and η here in r²SCAN", "rows": ["O 81 (InGa2) 2.26 5.46 4.85 4.50 5.03 0.10", "O 100 (Ga3) 2.35 4.86 3.86 3.59 4.00 0.36", "Ga 63 (5 O) 2.61 -16.0 12.3 12.2 12.5 0.51", "O 127 (InGa3, was InGa2) 2.65 4.40 3.51 3.32 3.67 0.89", "Ga 53 (5 O, was 4 O) 2.75 -13.0 -21.4 -21.6 -22.2 0.70", "O 72 (InGa2) 2.75 5.39 6.08 5.72 6.29 0.40", "Ga 13 (4 O) 2.83 -10.5 25.1 25.2 25.6 0.11", "O 139 (InGa2) 3.09 5.57 5.61 5.30 5.85 0.38", "In 11 (5 O) 3.12 -194 -151 -149 -160 0.41", "Ga 42 (4 O) 3.13 11.3 15.3 15.3 15.8 0.76", "O 159 (InGa2) 3.20 6.06 6.03 5.66 6.26 0.31", "O 136 (InGa2) 3.32 5.51 3.59 3.32 3.69 0.61", "O 114 (Ga3) 3.35 4.06 3.59 3.33 3.71 0.32", "In 7 (6 O) 3.47 -119 -177 -176 -186 0.79", "O 144 (InGa2) 3.77 4.84 -4.86 -4.66 -5.00 0.77", "Ga 23 (4 O, was 5 O) 3.80 23.5 32.4 32.4 33.4 0.56", "O 151 (InGa2) 3.89 5.23 5.76 5.44 5.94 0.22", "O 162 (InGa2) 3.97 6.32 6.39 6.07 6.54 0.26", "O 129 (InGa2) 3.99 5.45 5.10 4.75 5.31 0.54"]}, "run_times": ["r²SCAN ground state, with core levels and field gradients, in VASP, 2 runs (180 to 181 atoms): 508 to 748 s each on 16 vCPUs (Intel Xeon).", "LAK ground state, with core levels and field gradients, in VASP (181 atoms): 893 s on 16 vCPUs (AMD EPYC).", "HSE06 ground state, with core levels and field gradients, in VASP (181 atoms): 2,895 s on 16 vCPUs (Intel Xeon)."]}